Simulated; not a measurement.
{"material": "A free film of non-polar orthorhombic (Pbcn) Hf0.5Zr0.5O2 with (001) faces, 6 layers of cations thick, at its crystal's own lattice, with 1 × (H2O taken up) on each face of the cell", "series": ["A free film of Hf0.5Zr0.5O2 with faces that come from the fluorite cube's {100}, 6 layers of cations thick, at its crystal's own lattice, with 1 × (H2O taken up) on each face of the cell. What changes is the phase and its face.", "A free film of non-polar orthorhombic (Pbcn) Hf0.5Zr0.5O2 with (001) faces, 6 layers of cations thick, at its crystal's own lattice, with both faces ended alike. What changes is the ending.", "A free film of a compound in the phase non-polar orthorhombic (Pbcn) with (001) faces, 6 layers of cations thick, at its crystal's own lattice, with 1 × (H2O taken up) on each face of the cell. What changes is the compound.", "A free film of non-polar orthorhombic (Pbcn) Hf0.5Zr0.5O2 with (001) faces, 6 layers of cations thick, at its crystal's own lattice, with n × (H2O taken up) on each face of the cell. What changes is the number n."], "method": "Plane-wave PAW DFT in VASP 6.6.1, with static nuclei and a 600 eV cutoff, on a neutral periodic film of Hf6Zr6O26H4 with 14 Å of vacuum and a dipole correction. It was cut from the crystal's r²SCAN+rVV10 structure (indexed on a cell of 4.951, 5.693 and 5.207 Å at 90.0°, 90.7° and 90.0°), with a face of 4.951 × 5.693 Å at 90.0°. Hf and Zr fill alternate planes, which cross the film. Energies are on a 2×2 k-mesh that is shifted off Γ. Levels are on a 2×2 one with Γ, which can miss a band's edge, and so are HSE06's energies, as differences from r²SCAN+rVV10's. One-shot HSE06 is HSE06's energy and levels on r²SCAN+rVV10's orbitals, without self-consistency. There is no vibrational energy, substrate or electrode. The learned potential PET-MAD, with an electrostatic term of ours, relaxed 453 arrangements of a face on 1 cut of the crystal, with the inside held, and then 48 whole films. It also relaxed 20 starts made from the forms that like films take at another thickness or strain, in a smaller cell or in a like compound, or from its own with Hf and Zr exchanged. With steps from PET-MAD, r²SCAN+rVV10 relaxed 6 structures, and this is the lowest that keeps the phase. The others ended +0.03, +0.04, +0.07, +0.07 and +0.16 eV from it. No larger cell was searched, and no other phase unless this film or a like one fell into it. Every atom was free, with no symmetry. The other functionals' values are single points on that structure and on its crystal's. By our own marks, a film keeps its phase if at most a twentieth of its middle layers' bonds break, as few are new, and as vectors they lie within 0.35 Å of the crystal's on average. A bond that moves by over 1.2 Å counts as broken.", "known_errors": ["r²SCAN+rVV10's adsorption energies of water, with no vibrations, against 10 heats measured on oxides' powders: 39% off on average (our mark is 25%), and 10 are too large in size; the changes between them are 59% off (mark 50%), and 26 of 33 go the right way. This missed our marks.", "r²SCAN+rVV10's adsorption energies of water and ammonia, with no vibrations, against 6 from thermal desorption off single faces of TiO2 and MgO: 24% off on average (our mark is 25%), and 5 are too large in size; the changes between them are 40% off (mark 50%), and 6 of 6 go the right way. This met our marks.", "r²SCAN+rVV10's surface energies with water, against 7 measured on powders: 62% off on average (our mark is 25%), and 0 are too large in size; the changes between them are 92% off (mark 50%), and 13 of 17 go the right way. This missed our marks.", "The crystals' ionisation energies in HSE06, one-shot or self-consistent, against 9 from photoemission on oxides and GaN: 7% off on average (our mark is 10%), and 3 are too large in size; the changes between them are 71% off (mark 50%), and 24 of 27 go the right way. This missed our marks.", "A search with twice the effort, from another seed, found a lower form, by over 0.02 J/m², in 3 of 34 films with an ending or moved ions that keep their phase. The largest gain was 0.09 J/m², or 8% of their mean surface energy.", "The records give the forms so found, but a film with no such start may have missed as much.", "With hydrogen on the faces, the levels depend on which of several nearly tied arrangements is lowest. In 33 of our first 94 watered films with several forms, those within 0.1 eV of each other differed by over 0.5 eV in the vacuum's step, and by up to 1.9 eV, or 30% of an ionisation energy.", "In PBEsol, Quantum ESPRESSO's energies for each area differ from VASP's by 1.1% on average, in 82 of our bare films.", "On average over the 306 of our bare Hf0.5Zr0.5O2 films that had both, one-shot HSE06 differs from self-consistent HSE06 by 0.2% in the energy for each area, +0.05 eV (+0.6%) in the ionisation energy and +0.13 eV (+2.4%) in the gap."], "thickness_at_the_crystal's_density_nm": 1.56, "r²SCAN+rVV10_phase": "Of the 36 bonds that its middle has as cut, it has broken 0, and it has made 0 new. As vectors they lie 0.03 Å from the crystal's. The coordination there is 5.8. So it keeps its phase.", "energies": {"about": "The film's energy over that of its crystal and the gases, for the area of its two faces, so it's their mean. The cell takes up 2 H2O, as free molecules at 0 K.", "surface_energy_J_per_m2": {"r²SCAN+rVV10": 0.84, "r²SCAN": 0.697, "PBEsol": 0.62, "LDA": 0.615, "one-shot HSE06": 0.662, "HSE06": 0.658, "spread_as_percent_of_the_main_value": 27}, "the_compound's_usual_phase": "monoclinic (P2₁/c)", "the_film's_energy_over_that_phase's_crystal_and_the_gases_meV_per_cation": {"r²SCAN+rVV10": 378.0, "r²SCAN": 311.8, "PBEsol": 328.3, "LDA": 374.7, "one-shot HSE06": 276.7, "HSE06": 277.5}, "its_own_crystal's_part_of_that_meV_per_cation": {"r²SCAN+rVV10": 131.8, "r²SCAN": 107.5, "PBEsol": 146.6, "LDA": 194.3, "one-shot HSE06": 82.6, "HSE06": 84.5}, "coverage": "3.55 × (H2O taken up) per nm²", "energy_of_the_change_from_the_bare_film_eV": {"for": "each (H2O taken up)", "r²SCAN+rVV10": -1.928, "r²SCAN": -1.794, "PBEsol": -1.716, "LDA": -2.088, "one-shot HSE06": -1.623, "HSE06": -1.623, "methods_agree_on_the_sign": "yes"}}, "r²SCAN+rVV10_stress": {"about": "The film's stress beyond its crystal's, as the mean of its two faces. It's positive where a face would shrink, and x is along the cell's first axis.", "surface_stress_N_per_m": {"xx": 0.76, "yy": -0.82, "xy": -0.82}}, "levels_eV": {"the_top's_vacuum_over_the_bottom's": {"r²SCAN+rVV10": 0.0, "r²SCAN": 0.0, "PBEsol": 0.0, "LDA": 0.0, "HSE06": -0.01}, "about_the_edges": "Against the vacuum beside each face. The film's own edges are its last filled and first empty levels, wherever in the film they lie. The crystal's edges are those of the bulk, placed by the mean potential at the middle layers' cations, so they leave out surface states and confinement.", "the_film's_own_edges": {"r²SCAN+rVV10": {"top": {"ionisation_energy": 6.47, "electron_affinity": 1.79}, "bottom": {"ionisation_energy": 6.47, "electron_affinity": 1.8}, "gap": 4.67}, "one-shot HSE06": {"top": {"ionisation_energy": 7.23, "electron_affinity": 1.34}, "bottom": {"ionisation_energy": 7.23, "electron_affinity": 1.34}, "gap": 5.89}, "HSE06": {"top": {"ionisation_energy": 7.23, "electron_affinity": 1.45}, "bottom": {"ionisation_energy": 7.24, "electron_affinity": 1.45}, "gap": 5.79}}, "the_crystal's_edges": {"r²SCAN+rVV10": {"top": {"ionisation_energy": 6.62, "electron_affinity": 1.54}, "bottom": {"ionisation_energy": 6.63, "electron_affinity": 1.54}, "gap": 5.09}, "one-shot HSE06": {"top": {"ionisation_energy": 7.38, "electron_affinity": 1.07}, "bottom": {"ionisation_energy": 7.38, "electron_affinity": 1.07}, "gap": 6.31}, "HSE06": {"top": {"ionisation_energy": 7.4, "electron_affinity": 1.18}, "bottom": {"ionisation_energy": 7.4, "electron_affinity": 1.19}, "gap": 6.22}}, "change_in_the_crystal's_ionisation_energy_from_the_bare_film_as_the_faces'_mean": {"r²SCAN+rVV10": -0.87, "one-shot HSE06": -0.88, "HSE06": -0.85, "methods_agree_on_the_sign": "yes"}}, "r²SCAN+rVV10_structure": {"about": "Coordinations are Hoppe's effective ones, with their weighted bond lengths. An anion's charge is Bader's, with its hydrogens'. A face's anions are those down to 1.2 Å under its outer layer of cations.", "space_group_within_0.05_A": "P-1", "its_cut_leaves_two_like_faces": true, "the_crystal": {"coordination": 5.8, "bond_A": 2.089, "bader_charge_e": 2.68, "anions": ["8 O on 3 cations at 2.10 Å, -1.34 e"]}, "layers_of_cations_from_the_top": {"coordination": [5.2, 5.8, 5.8, 5.8, 5.8, 5.2], "bond_A": [2.061, 2.086, 2.09, 2.09, 2.086, 2.061], "bader_charge_e": [2.66, 2.67, 2.68, 2.68, 2.67, 2.66]}, "spacings_between_them_A": [2.63, 2.603, 2.606, 2.604, 2.629], "their_changes_from_the_crystal's_percent": [1.0, 0.0, 0.1, 0.0, 1.0], "each_face's_anions_and_any_foreign_ones_inside": {"top": ["1 O on 2 cations at 1.97 Å, -1.26 e", "2 O on 3 cations at 2.12 Å, -1.36 e", "1 OH on 1 cation at 2.03 Å, -0.68 e", "1 OH on 2 cations at 2.12 Å, -0.69 e"], "bottom": ["1 O on 2 cations at 1.97 Å, -1.26 e", "2 O on 3 cations at 2.12 Å, -1.36 e", "1 OH on 1 cation at 2.03 Å, -0.68 e", "1 OH on 2 cations at 2.12 Å, -0.69 e"]}, "cell_A": [[4.951, 0.0, 0.0], [0.0, 5.693, 0.0], [0.0, 0.0, 32.3]], "fractional_positions": {"H": "0.7285 0.8486 0.7837; 0.3788 0.9623 0.7436; 0.4925 0.0381 0.2564; 0.1419 0.1506 0.2163", "O": "0.6771 0.8682 0.7553; 0.2310 0.0573 0.7304; 0.1510 0.5696 0.7270; 0.7253 0.1304 0.6780; 0.6374 0.6212 0.6755; 0.1356 0.8853 0.6485; 0.2102 0.3846 0.6457; 0.6582 0.4005 0.5933; 0.6960 0.9047 0.5918; 0.1541 0.1019 0.5693; 0.2039 0.6046 0.5677; 0.6608 0.6047 0.5124; 0.7098 0.1034 0.5115; 0.1615 0.8971 0.4885; 0.2106 0.3956 0.4877; 0.6674 0.3958 0.4324; 0.7172 0.8985 0.4308; 0.1751 0.0961 0.4082; 0.2133 0.6001 0.4067; 0.6617 0.6156 0.3543; 0.7354 0.1148 0.3514; 0.2340 0.3796 0.3245; 0.1463 0.8703 0.3220; 0.7204 0.4308 0.2730; 0.6405 0.9433 0.2696; 0.1939 0.1317 0.2447", "Hf": "0.9245 0.8288 0.7055; 0.9160 0.1735 0.6218; 0.9329 0.8194 0.5400; 0.9384 0.1811 0.4600; 0.9555 0.8271 0.3782; 0.9471 0.1717 0.2945", "Zr": "0.3930 0.3478 0.6993; 0.4237 0.6916 0.6201; 0.4313 0.3134 0.5407; 0.4401 0.6869 0.4593; 0.4478 0.3089 0.3799; 0.4791 0.6530 0.3008"}}, "run_times": ["a crystal's r²SCAN+rVV10 relaxation in VASP, with steps from PET-MAD, 2 runs (12 atoms): 255 to 441 s each on 16 vCPUs (AMD EPYC).", "a search of the faces with the learned potential PET-MAD, 5 runs (36 to 42 atoms): 109 to 221 s each on 16 vCPUs (AMD EPYC, Intel Xeon).", "a film's r²SCAN+rVV10 relaxation in VASP, with steps from PET-MAD, 7 runs (36 to 42 atoms): 369 to 916 s each on 16 vCPUs (AMD EPYC, Intel Xeon).", "relaxations with the learned potential PET-MAD, 5 runs (36 to 42 atoms): 26 to 65 s each on 8 vCPUs (AMD EPYC, Intel Xeon).", "a film's single points in VASP, in r²SCAN+rVV10, r²SCAN, PBEsol and the LDA, with Bader's charges by critic2, 2 runs (36 to 42 atoms): 783 to 1,013 s each on 16 vCPUs (AMD EPYC).", "a film's one-shot HSE06 single point in VASP, after one in r²SCAN+rVV10, 2 runs (36 to 42 atoms): 295 to 522 s each on 16 vCPUs (AMD EPYC, Intel Xeon).", "a film's HSE06 single point in VASP, after one in r²SCAN+rVV10, 2 runs (36 to 42 atoms): 2,140 to 3,135 s each on 32 vCPUs (AMD EPYC).", "a crystal's single points in VASP, in r²SCAN+rVV10, r²SCAN, PBEsol and the LDA, with Bader's charges by critic2 (12 atoms): 205 s on 8 vCPUs (AMD EPYC).", "a crystal's one-shot HSE06 single point in VASP, after one in r²SCAN+rVV10, 3 runs (12 atoms): 136 to 210 s each on 8 vCPUs (AMD EPYC).", "a crystal's HSE06 single point in VASP, after one in r²SCAN+rVV10 (12 atoms): 806 s on 16 vCPUs (AMD EPYC).", "a crystal's single points in VASP, in r²SCAN+rVV10, r²SCAN, PBEsol and the LDA, with Bader's charges by critic2, 2 runs (12 atoms): 227 to 322 s each on 16 vCPUs (AMD EPYC).", "a crystal's HSE06 single point in VASP, after one in r²SCAN+rVV10, 2 runs (12 atoms): 929 to 1,137 s each on 32 vCPUs (AMD EPYC).", "a molecule's r²SCAN+rVV10 relaxation in VASP, and its single points in the other functionals (3 atoms): 457 s on 16 vCPUs (AMD EPYC)."]}